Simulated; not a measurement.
{"formula": "La3MgN3", "space_group": "P4/mmm", "property": "orbital make-up of the electronic states", "method": {"name": "r²SCAN, with Löwdin's projections of the states", "program": "our DFT code", "known_error": "In our tests on 61 crystals, our DFT code and VASP agreed within 0.05 eV on a centre and 1 point on a share nine times in ten, but another choice of orbitals often changes a share by 10 to 60% of itself, and typically moves a centre by 0.1 eV, or by 0.3 for an early metal's d and 0.7 for a metal's p."}, "notes": ["Our DFT code projects the states on free atoms' orbitals, made orthogonal by Löwdin's method, and our own script averages over energy, so counts and shares are approximate.", "A shell's centre is the mean energy of the middle 80% of its filled states, over all its element's atoms, and its marks are the means around their 10% and 90% points. Its count includes its share of the bonds, so a formally empty shell has one too.", "What a shell has below the lowest energy that is counted, as in the 2s bands of N, O and F, is left out, so its count can be short.", "Energies are from the Fermi level, and states are counted down to −12 eV. A shell may have gaps between its marks, so its centre is a mean and needn't be a level. Weight in a distant band can pull a mark far out, and the centre too.", "Densities of states are of both spins, and are converged to about 5%, except beside narrow peaks and in dips. Those at the Fermi level are averaged over about 0.1 eV, so beside a steep edge they take in its tail.", "The rest of the states lies in shells that aren't named, such as most elements' outer s, or in no orbital, as between the atoms. Most metals' empty p shells aren't projected on, so their neighbours' counts and shares take in part of that weight.", "The d shell of La is wide enough to take in part of the neighbours' states, so its weight in the filled states and at the Fermi level can be too high.", "The f shell of La is empty in the free atom, so its count is mixed in from other states, and its weight in the filled states and at the Fermi level depends much on the projection."], "caution": "The crystal's structure or ground state is in some doubt; see the notes after the results.", "values": {"filled_shells": {"La 5d": {"electrons_per_atom": 1.6, "centre_eV": -2.23, "lower_mark_eV": -3.5, "upper_mark_eV": -0.3}, "La 4f": {"electrons_per_atom": 0.2, "centre_eV": -1.97, "lower_mark_eV": -3.1, "upper_mark_eV": -0.4}, "N 2p": {"electrons_per_atom": 4.1, "centre_eV": -2.34, "lower_mark_eV": -3.4, "upper_mark_eV": -1.4}}, "states_at_the_fermi_level_per_eV_per_atom": 0.41, "mean_states_per_eV_per_atom_in_ranges_from_the_fermi_level": {"−1.5 to 0 eV": 0.31, "−0.3 to 0 eV": 0.43, "0 to 0.3 eV": 0.25, "0 to 1.5 eV": 0.31}, "shares_at_the_fermi_level_percent": {"La 5d": 49, "N 2p": 16, "La 4f": 6, "the rest": 30}, "states_at_the_fermi_level_per_eV_per_atom_of_its_element": {"La 5d": 0.47, "La 4f": 0.055, "N 2p": 0.15}}, "structure": {"cell": {"a": 3.747, "c": 9.614}, "sites": [["La", "1a", 0, 0, 0], ["La", "2h", 0.5, 0.5, 0.2679], ["Mg", "1b", 0, 0, 0.5], ["N", "1c", 0.5, 0.5, 0], ["N", "2g", 0, 0, 0.2699]], "relaxed_in": "r²SCAN", "starting_structure": "a calculated one from the Alexandria database"}, "ground_state": {"method": "r²SCAN", "program": "our DFT code", "energy_above_hull_meV_per_atom": 61, "magnetic_order": "ferromagnetic", "kind_of_order_is_decided_in_this_method": false}, "notes_on_the_results": {"notes": ["Within 1.5 eV of the Fermi level the density of states, per eV and atom and averaged over about 0.1 eV, is highest (0.95) at the lower end of that range. Within 1.5 eV of the Fermi level it is lowest (0.083) at −0.90 eV.", "The remaining notes are on the crystal's structure and ground state.", "The magnetic order is undecided, since no order with opposed spins was tried. DFT often gives a metal weak moments that the real one lacks, so this one's may not be real."]}, "run_times": {"this_property": ["Our DFT code, r²SCAN single point with density of states, 2 runs (7 atoms, 2,268-point k-mesh for the density of states, spin-polarised): 27 s (400 k-points) and 39 s (1,176 k-points) on 16 vCPUs (AMD EPYC)."]}}